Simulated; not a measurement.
{"formula": "GaSnI2Cl", "space_group": "Cmcm", "property": "spin–orbit splittings at the band edges", "method": {"name": "r²SCAN with spin–orbit coupling", "program": "dft", "known_error": "In our tests on 11 semiconductors with no atom heavier than tellurium, r²SCAN's split-off energies were typically 5% under the measured ones (in Carrier and Wei, arXiv:cond-mat/0403409), while its gaps are usually too narrow, and its spin splittings have had only one test against measurement (Sakano et al., arXiv:1205.3005)."}, "notes": ["The bands, and so the gap, were made self-consistent with spin–orbit coupling, with no atom moved.", "The crystal has an inversion, which with time reversal keeps every level twofold, so no band's spins are split.", "Coordinates of k are in the reciprocal axes of the conventional cell.", "The remaining notes are on the crystal's structure and ground state.", "The gap of a halide in r²SCAN+rVV10 is typically 25 to 35% too narrow, by our tests.", "With spin–orbit coupling a gap in r²SCAN+rVV10 is usually too narrow, so it needn't be nearer the real one than the gap without."], "values": {"r²SCAN_gap_without_the_coupling_eV": 1.98, "r²SCAN_gap_with_the_coupling_eV": 1.86, "valence_top_at": "zone-boundary point k = (0, 1, 0)", "conduction_bottom_at": "zone-boundary point k = (0.5, 0.5, 0)", "valence_spin_splitting_meV": 0, "valence_spin_splitting_coefficient_α_eV_Å": 0, "conduction_spin_splitting_meV": 0, "conduction_spin_splitting_coefficient_α_eV_Å": 0}, "structure": {"cell": {"a": 4.466, "b": 14.562, "c": 10.443}, "sites": [["Ga", "4c", 0, 0.2838, 0.25], ["Sn", "4a", 0, 0, 0], ["I", "8f", 0, 0.3539, 0.5608], ["Cl", "4c", 0, 0.9189, 0.25]], "relaxed_in": "r²SCAN+rVV10", "starting_structure": "a calculated one from the Alexandria database"}, "ground_state": {"method": "r²SCAN+rVV10", "program": "dft", "energy_above_hull_meV_per_atom": 95, "magnetic_order": "none"}, "notes_on_the_results": {"notes": ["Without the coupling, neither edge is a threefold level that lies clear of the other bands, so no split-off energy is given."]}, "run_times": {"this_property": ["r²SCAN single point, 2 runs (10 atoms): 12 s (45 k-points) and 21 s (120 k-points) on 4 vCPUs (Intel Xeon).", "r²SCAN single point with band energies (10 atoms, 45 k-points, bands at 63 k-points): 8 s on 16 vCPUs (Intel Xeon).", "r²SCAN single point with band energies (10 atoms, 45 k-points, bands at 39 k-points): 25 s on 4 vCPUs (Intel Xeon).", "r²SCAN+SOC single point with band energies (10 atoms, 45 k-points, with a search for the band edges over many further k-points): 18 s on 16 vCPUs (Intel Xeon).", "Together these used 11 vCPU-minutes."]}}